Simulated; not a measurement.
{"formula": "C30H40N2O2S4", "space_group": "P-1", "property": "electric field gradients and quadrupole couplings", "method": {"name": "r²SCAN+rVV10", "program": "dft", "known_error": "In our tests on 74 crystals, 83 quadrupole couplings of various elements lay typically 10% from the measured ones, and within 25% four times in five, though small ones can be far off."}, "notes": ["The gradients are for atoms at rest. Vzz is the tensor's principal value of largest size. A coupling is the size of eQVzz/h, for the isotope's tabulated quadrupole moment Q (Stone, IAEA, INDC(NDS)-0833, 2021). A site's number counts its element's sites in the structure's order.", "Our tests had no ²H, and no ¹⁴N in a molecule. Where water or a CH₃, NH₃ or NH₄ group turns, a measured coupling is an average, and can be far smaller."], "caution": "Some of these results are doubtful; see the notes after them.", "values": {"sites": {"C1": {"Vzz_1e21_V_per_m2": -2.24, "asymmetry": 0.43}, "C2": {"Vzz_1e21_V_per_m2": -0.55, "asymmetry": 0.32}, "C3": {"Vzz_1e21_V_per_m2": 1.76, "asymmetry": 0.95}, "C4": {"Vzz_1e21_V_per_m2": 2.83, "asymmetry": 0.22}, "C5": {"Vzz_1e21_V_per_m2": 1.11, "asymmetry": 0.21}, "C6": {"Vzz_1e21_V_per_m2": -2.44, "asymmetry": 0.86}, "C7": {"Vzz_1e21_V_per_m2": -0.64, "asymmetry": 0.7}, "C8": {"Vzz_1e21_V_per_m2": 3.5, "asymmetry": 0.29}, "C9": {"Vzz_1e21_V_per_m2": -1.9, "asymmetry": 0.57}, "C10": {"Vzz_1e21_V_per_m2": 2.68, "asymmetry": 0.43}, "C11": {"Vzz_1e21_V_per_m2": 0.27, "asymmetry": 0.64}, "C12": {"Vzz_1e21_V_per_m2": 0.41, "asymmetry": 0.59}, "C13": {"Vzz_1e21_V_per_m2": 1.91, "asymmetry": 0.73}, "C14": {"Vzz_1e21_V_per_m2": -0.53, "asymmetry": 0.6}, "C15": {"Vzz_1e21_V_per_m2": -0.5, "asymmetry": 0.62}, "H1": {"Vzz_1e21_V_per_m2": 2.7, "asymmetry": 0.03, "isotope": "2H", "quadrupole_coupling_size_MHz": 0.187, "highest_NQR_line_MHz": 0.141}, "H2": {"Vzz_1e21_V_per_m2": 2.81, "asymmetry": 0.03, "isotope": "2H", "quadrupole_coupling_size_MHz": 0.194, "highest_NQR_line_MHz": 0.147}, "H3": {"Vzz_1e21_V_per_m2": 2.71, "asymmetry": 0.03, "isotope": "2H", "quadrupole_coupling_size_MHz": 0.188, "highest_NQR_line_MHz": 0.142}, "H4": {"Vzz_1e21_V_per_m2": 2.73, "asymmetry": 0.02, "isotope": "2H", "quadrupole_coupling_size_MHz": 0.188, "highest_NQR_line_MHz": 0.142}, "H5": {"Vzz_1e21_V_per_m2": 2.69, "asymmetry": 0.02, "isotope": "2H", "quadrupole_coupling_size_MHz": 0.186, "highest_NQR_line_MHz": 0.14}, "H6": {"Vzz_1e21_V_per_m2": 2.82, "asymmetry": 0.02, "isotope": "2H", "quadrupole_coupling_size_MHz": 0.195, "highest_NQR_line_MHz": 0.147}, "H7": {"Vzz_1e21_V_per_m2": 2.78, "asymmetry": 0.03, "isotope": "2H", "quadrupole_coupling_size_MHz": 0.192, "highest_NQR_line_MHz": 0.145}, "H8": {"Vzz_1e21_V_per_m2": 2.72, "asymmetry": 0.08, "isotope": "2H", "quadrupole_coupling_size_MHz": 0.188, "highest_NQR_line_MHz": 0.145}, "H9": {"Vzz_1e21_V_per_m2": 2.78, "asymmetry": 0.03, "isotope": "2H", "quadrupole_coupling_size_MHz": 0.192, "highest_NQR_line_MHz": 0.146}, "H10": {"Vzz_1e21_V_per_m2": 2.7, "asymmetry": 0.03, "isotope": "2H", "quadrupole_coupling_size_MHz": 0.187, "highest_NQR_line_MHz": 0.141}, "H11": {"Vzz_1e21_V_per_m2": 2.73, "asymmetry": 0.02, "isotope": "2H", "quadrupole_coupling_size_MHz": 0.188, "highest_NQR_line_MHz": 0.142}, "H12": {"Vzz_1e21_V_per_m2": 2.76, "asymmetry": 0.02, "isotope": "2H", "quadrupole_coupling_size_MHz": 0.19, "highest_NQR_line_MHz": 0.144}, "H13": {"Vzz_1e21_V_per_m2": 2.71, "asymmetry": 0.07, "isotope": "2H", "quadrupole_coupling_size_MHz": 0.187, "highest_NQR_line_MHz": 0.144}, "H14": {"Vzz_1e21_V_per_m2": 2.82, "asymmetry": 0.03, "isotope": "2H", "quadrupole_coupling_size_MHz": 0.195, "highest_NQR_line_MHz": 0.148}, "H15": {"Vzz_1e21_V_per_m2": 2.72, "asymmetry": 0.02, "isotope": "2H", "quadrupole_coupling_size_MHz": 0.188, "highest_NQR_line_MHz": 0.142}, "H16": {"Vzz_1e21_V_per_m2": 2.62, "asymmetry": 0.08, "isotope": "2H", "quadrupole_coupling_size_MHz": 0.181, "highest_NQR_line_MHz": 0.139}, "H17": {"Vzz_1e21_V_per_m2": 2.72, "asymmetry": 0.02, "isotope": "2H", "quadrupole_coupling_size_MHz": 0.188, "highest_NQR_line_MHz": 0.142}, "H18": {"Vzz_1e21_V_per_m2": 2.75, "asymmetry": 0.07, "isotope": "2H", "quadrupole_coupling_size_MHz": 0.19, "highest_NQR_line_MHz": 0.146}, "H19": {"Vzz_1e21_V_per_m2": 2.69, "asymmetry": 0.02, "isotope": "2H", "quadrupole_coupling_size_MHz": 0.186, "highest_NQR_line_MHz": 0.14}, "H20": {"Vzz_1e21_V_per_m2": 2.73, "asymmetry": 0.02, "isotope": "2H", "quadrupole_coupling_size_MHz": 0.189, "highest_NQR_line_MHz": 0.143}, "O": {"Vzz_1e21_V_per_m2": -13.9, "asymmetry": 0.37, "isotope": "17O", "quadrupole_coupling_size_MHz": 8.62, "highest_NQR_line_MHz": 2.52}, "N": {"Vzz_1e21_V_per_m2": -7.39, "asymmetry": 0.18, "Vzz_axis": "at 86° to its shortest bond (to C)", "isotope": "14N", "quadrupole_coupling_size_MHz": 3.65, "highest_NQR_line_MHz": 2.9}, "S1": {"Vzz_1e21_V_per_m2": 17.8, "asymmetry": 0.65, "isotope": "33S", "quadrupole_coupling_size_MHz": 29.9, "highest_NQR_line_MHz": 16.0}, "S2": {"Vzz_1e21_V_per_m2": -22.4, "asymmetry": 0.78, "isotope": "33S", "quadrupole_coupling_size_MHz": 37.7, "highest_NQR_line_MHz": 20.7}}}, "structure": {"cell": {"a": 8.407, "b": 9.061, "c": 10.213, "alpha": 87.89, "beta": 108.64, "gamma": 108.88}, "sites": [["C", "2i", 0.0232, 0.1842, 0.0694], ["C", "2i", 0.067, 0.0737, 0.0079], ["C", "2i", 0.125, 0.3447, 0.1052], ["C", "2i", 0.1265, 0.8015, 0.3148], ["C", "2i", 0.1509, 0.9627, 0.3717], ["C", "2i", 0.1984, 0.0555, 0.9548], ["C", "2i", 0.2494, 0.8566, 0.7189], ["C", "2i", 0.2528, 0.8313, 0.8679], ["C", "2i", 0.2602, 0.6275, 0.1881], ["C", "2i", 0.2778, 0.422, 0.0714], ["C", "2i", 0.2798, 0.5972, 0.6615], ["C", "2i", 0.2833, 0.341, 0.5743], ["C", "2i", 0.3529, 0.5803, 0.1168], ["C", "2i", 0.3621, 0.7753, 0.6784], ["C", "2i", 0.3669, 0.5183, 0.5893], ["H", "2i", 0.0059, 0.7593, 0.225], ["H", "2i", 0.0363, 0.9579, 0.4023], ["H", "2i", 0.1197, 0.7165, 0.3935], ["H", "2i", 0.1119, 0.812, 0.6487], ["H", "2i", 0.1375, 0.5651, 0.6015], ["H", "2i", 0.1424, 0.3066, 0.5119], ["H", "2i", 0.1617, 0.0476, 0.2937], ["H", "2i", 0.2192, 0.708, 0.8876], ["H", "2i", 0.2701, 0.0043, 0.4624], ["H", "2i", 0.2861, 0.5496, 0.7627], ["H", "2i", 0.298, 0.9825, 0.7089], ["H", "2i", 0.2921, 0.293, 0.6753], ["H", "2i", 0.3301, 0.3608, 0.015], ["H", "2i", 0.3481, 0.2857, 0.5235], ["H", "2i", 0.3565, 0.563, 0.4868], ["H", "2i", 0.3875, 0.8886, 0.938], ["H", "2i", 0.3819, 0.8174, 0.5809], ["H", "2i", 0.4696, 0.6604, 0.0986], ["H", "2i", 0.4952, 0.8089, 0.7562], ["H", "2i", 0.5093, 0.5516, 0.647], ["O", "2i", 0.3383, 0.1461, 0.9441], ["N", "2i", 0.1359, 0.8948, 0.9086], ["S", "2i", 0.0797, 0.4744, 0.1982], ["S", "2i", 0.3158, 0.8146, 0.2598]], "relaxed_in": "r²SCAN+rVV10", "starting_structure": "a measured one from the Crystallography Open Database"}, "ground_state": {"method": "r²SCAN+rVV10", "program": "dft", "energy_above_hull_meV_per_atom": 129, "magnetic_order": "none"}, "notes_on_the_results": {"notes": ["By Löwdin's projections, N's p orbital along the axis of Vzz holds 1.54 electrons, and the two across it 1.18 each on average. These counts move charge from anions to cations, so they compare only between sites with like neighbours, and to about 0.03 electron. In our tests such counts followed large changes of a gradient, but not always those of about 10%.", "Where the asymmetry is near 1, Vzz's sign and axis say little.", "The remaining notes are on the crystal's structure and ground state.", "Its volume ends 7% smaller than in the measured structure from which it began. The calculation leaves out thermal and zero-point expansion.", "In our tests on crystals of molecules, so narrow a gap in r²SCAN+rVV10 was typically 25 to 40% narrower than HSE06's, which may itself be too narrow."]}, "run_times": {"this_property": ["r²SCAN+rVV10 single point with electric field gradients (78 atoms, 75 k-points): 28 s on 16 vCPUs (AMD EPYC).", "r²SCAN+rVV10 single point (78 atoms, 75 k-points): 49 s on 16 vCPUs (AMD EPYC).", "Together these used 21 vCPU-minutes."]}}